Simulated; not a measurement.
{"formula": "Co4MnS8", "space_group": "C2/m", "property": "phonon spectrum", "method": {"name": "harmonic phonons by finite displacements in r²SCAN", "program": "The DFT code for the forces and phonopy 4.13 for the interpolation, with our own scripts for the force constants and sums", "known_error": "In our tests on crystals that r²SCAN makes magnetic metals, the highest optical frequency at Γ, without any longitudinal shift, was typically 4% from the measured one and at worst 19% (12 crystals), but it gave a stable ferromagnet (hcp Co) a large imaginary mode in two programs."}, "notes": ["The force constants are from frozen waves at 6 distinct wavevectors, on a superlattice that is at least 12 Å across.", "The electrons are smeared by 0.15 eV, which weakens any anomaly that comes from the Fermi surface.", "The sums over the modes are given whether or not the crystal survives to each temperature, and leave out anharmonicity, thermal expansion, the electrons' part and the spins' part.", "The k-points can move a metal's low modes far: in our tests a denser mesh raised one by half in one metal, and made a large imaginary one real in another.", "An instability that the Fermi surface causes between the calculated wavevectors could be missed, as could a weak one to a uniform strain.", "The Debye temperature is that of a Debye spectrum with the same mean frequency, and can lie far from the usual one, which rests on the sound waves.", "The dispersion's lines are in the reciprocal axes of the conventional cell, and run from Γ up to the wave that doubles the primitive cell. A point with * is interpolated, which is least sure for the lowest branches, and can make a real mode imaginary.", "Wavevectors q are in the reciprocal axes of the conventional cell.", "The remaining notes are on the crystal's structure and ground state.", "Without a U, r²SCAN can turn an insulating sulfide or selenide with moments into a metal, as r²SCAN did GaV₄S₈ in our tests, though most such metals had no gap in HSE06 either.", "r²SCAN can give a metal moments that are too large, or that the real one lacks, and can choose the wrong order."], "values": {"has_imaginary_modes": false, "highest_frequency_cm-1": 372, "optical_frequencies_at_gamma_cm-1": [151, 154, 157, 162, 165, 170, 171, 188, 193, 219, 223, 225, 232, 251, 255, 270, 282, 282, 285, 289, 291, 297, 301, 312, 323, 326, 327, 336, 338, 341, 345, 352, 356, 363, 367, 369], "frequencies_at_zone_boundary_cm-1": {"q = (1, 0, 1/2)": [57, 63, 64, 144, 144, 156, 170, 171, 173, 178, 180, 197, 219, 223, 224, 231, 250, 253, 268, 269, 273, 283, 287, 296, 305, 313, 321, 323, 330, 333, 334, 339, 340, 344, 349, 361, 362, 366, 370], "q = (1/2, 1/2, 1/2)": [71, 94, 97, 113, 143, 147, 157, 158, 167, 170, 191, 200, 201, 203, 217, 242, 248, 262, 265, 274, 276, 283, 284, 291, 303, 304, 316, 325, 325, 327, 336, 337, 338, 343, 344, 346, 354, 356, 372], "q = (1, 0, 0)": [79, 94, 112, 120, 142, 153, 154, 158, 161, 162, 194, 195, 199, 208, 213, 229, 252, 252, 273, 274, 277, 279, 289, 293, 300, 300, 317, 321, 325, 325, 336, 337, 338, 341, 343, 354, 358, 360, 362], "q = (0, 0, 1/2)": [80, 95, 105, 112, 142, 143, 154, 175, 177, 184, 189, 199, 204, 204, 208, 230, 246, 255, 265, 277, 280, 282, 289, 299, 306, 309, 312, 317, 326, 330, 330, 333, 338, 346, 348, 356, 358, 359, 370], "q = (1/2, 1/2, 0)": [89, 97, 103, 115, 137, 149, 153, 160, 171, 174, 180, 203, 206, 206, 214, 246, 246, 260, 268, 274, 275, 285, 291, 292, 307, 308, 317, 319, 325, 327, 333, 336, 336, 342, 346, 355, 356, 360, 365]}, "dispersion_cm-1": {"(ζ, 0, 0)": {"ζ = 0": [0, 0, 0, 151, 154, 157, 161, 165, 170, 171, 188, 193, 219, 223, 225, 232, 251, 255, 270, 282, 282, 285, 289, 291, 297, 301, 312, 323, 326, 327, 336, 339, 341, 345, 352, 356, 363, 367, 369], "ζ = 1/2*": [54, 59, 102, 137, 144, 155, 157, 160, 172, 176, 191, 193, 217, 217, 224, 230, 240, 258, 272, 274, 280, 282, 289, 294, 300, 311, 315, 323, 325, 328, 335, 336, 337, 344, 351, 358, 359, 362, 370], "ζ = 1": [79, 94, 112, 120, 142, 153, 154, 158, 161, 162, 194, 195, 199, 208, 213, 229, 252, 252, 273, 274, 277, 279, 289, 293, 300, 300, 317, 321, 325, 325, 336, 337, 338, 341, 343, 354, 358, 360, 362]}, "(0, ζ, 0)": {"ζ = 0": [0, 0, 0, 151, 154, 157, 161, 165, 170, 171, 188, 193, 219, 223, 225, 232, 251, 255, 270, 282, 282, 285, 289, 291, 297, 301, 312, 323, 326, 327, 336, 339, 341, 345, 352, 356, 363, 367, 369], "ζ = 1/2*": [66, 93, 108, 110, 137, 147, 160, 168, 169, 171, 177, 182, 204, 206, 220, 240, 259, 263, 266, 270, 276, 282, 288, 296, 299, 306, 318, 319, 322, 330, 332, 335, 340, 341, 344, 344, 354, 359, 369], "ζ = 1": [79, 94, 112, 120, 142, 153, 154, 158, 161, 162, 194, 195, 199, 208, 213, 229, 252, 252, 273, 274, 277, 279, 289, 293, 300, 300, 317, 321, 325, 325, 336, 337, 338, 341, 343, 354, 358, 360, 362]}, "(0, 0, ζ)": {"ζ = 0": [0, 0, 0, 151, 154, 157, 161, 165, 170, 171, 188, 193, 219, 223, 225, 232, 251, 255, 270, 282, 282, 285, 289, 291, 297, 301, 312, 323, 326, 327, 336, 339, 341, 345, 352, 356, 363, 367, 369], "ζ = 1/4*": [43, 53, 90, 141, 142, 148, 152, 166, 176, 176, 191, 195, 213, 217, 226, 231, 239, 263, 270, 273, 280, 286, 286, 292, 304, 305, 315, 320, 322, 325, 334, 334, 344, 346, 352, 356, 358, 363, 371], "ζ = 1/2": [80, 95, 105, 112, 142, 143, 154, 175, 177, 184, 189, 199, 204, 204, 208, 230, 246, 255, 265, 277, 280, 282, 289, 299, 306, 309, 312, 317, 326, 330, 330, 333, 338, 346, 348, 356, 358, 359, 370]}}, "density_of_states": {"bin_width_cm-1": 20, "percent_of_modes": [0, 0, 1, 2, 2, 3, 4, 6, 8, 5, 6, 3, 5, 8, 9, 8, 14, 12, 4]}, "mean_frequency_cm-1": 251, "mean_frequency_by_element_cm-1": {"Co": 225, "Mn": 184, "S": 273}, "debye_temperature_of_the_mean_frequency_K": 482, "widest_gap_cm-1": 0, "zero_point_energy_meV_per_atom": 46.8, "vibrational_free_energy_meV_per_atom": {"50 K": 47, "100 K": 45, "200 K": 34, "298 K": 14, "600 K": -88, "1000 K": -282}, "vibrational_entropy_J_per_K_mol_atoms": {"50 K": 1.2, "100 K": 5.4, "200 K": 15.6, "298 K": 23.8, "600 K": 40.0, "1000 K": 52.5}, "isochoric_heat_capacity_J_per_K_mol_atoms": {"50 K": 2.9, "100 K": 10.1, "200 K": 18.9, "298 K": 21.9, "600 K": 24.1, "1000 K": 24.6}, "isochoric_specific_heat_at_298_K_J_per_g_K": 0.519, "mean_on_site_force_constant_N_per_m": {"Co": 203, "Mn": 122, "S": 153}, "rms_displacement_along_one_axis_at_298_K_Å": {"Co": 0.08, "Mn": 0.083, "S": 0.085}, "rms_displacement_along_one_axis_at_0_K_Å": {"Co": 0.04, "Mn": 0.044, "S": 0.048}, "rms_displacement_by_axis_at_298_K_Å": {"Co": {"a": 0.095, "b": 0.071, "c": 0.08}, "Mn": {"a": 0.082, "b": 0.084, "c": 0.081}, "S": {"a": 0.099, "b": 0.077, "c": 0.085}}}, "structure": {"cell": {"a": 10.463, "b": 6.701, "c": 7.741, "beta": 131.69}, "sites": [["Co", "4g", 0, 0.2632, 0], ["Co", "4i", 0.2646, 0, 0.5073], ["Mn", "2c", 0, 0, 0.5], ["S", "4i", 0.0222, 0, 0.8284], ["S", "4i", 0.4674, 0, 0.1654], ["S", "8j", 0.2228, 0.2457, 0.6696]], "relaxed_in": "r²SCAN", "starting_structure": "a calculated one from the Alexandria database"}, "ground_state": {"method": "r²SCAN", "program": "dft", "energy_above_hull_meV_per_atom": 57, "magnetic_order": "ferromagnetic"}, "notes_on_the_results": {"notes": ["The zone's boundary is listed only where a wave doubles the cell. The softest mode there has 56% of its kinetic energy on Co and 44% on S, and moves the atoms mostly along a. Co moves furthest.", "The spectrum has no gap wider than 6 cm⁻¹.", "The forces are those of its calculated ferromagnetic order at 0 K."]}, "run_times": {"this_property": ["r²SCAN single point, 107 runs (spin-polarised): from 18 s (13 atoms, 6×6×6 k-mesh) to 1.8 min (26 atoms, 108 k-points) on 16 vCPUs (AMD EPYC), summing to 1.8 h.", "phonopy, phonon spectrum and thermal properties from given force constants (13 atoms): 2 s on 4 vCPUs (AMD EPYC).", "phonopy, phonon density of states from given force constants (13 atoms): 2 s on 4 vCPUs (AMD EPYC).", "phonopy, phonon dispersion from given force constants (13 atoms): 2 s on 4 vCPUs (AMD EPYC).", "Together these used 29 vCPU-hours."]}}